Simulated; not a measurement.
{"formula": "La2Pd3ZnGe4", "space_group": "P-4m2", "property": "Bader charges", "method": {"name": "r²SCAN, with Bader's analysis of the density", "program": "our DFT code", "known_error": "In our tests on over 100 crystals, our DFT code's and VASP's mean charges of an element differed by 0.01 e in the median, and by about 0.3 e at most, in perchlorates, where our DFT code's match a calculation with all the electrons."}, "notes": ["Sites are numbered by element in the order of the structure's list, and are given only where an element's atoms differ by 0.05 e or more.", "A Bader charge is not an oxidation state: in a salt it's usually smaller, and in an alloy it also counts how the atoms share the space.", "Our own script averages the atoms' charges, and gives any maximum of the density on a bond between two like atoms of a non-metal or metalloid to those atoms.", "Electrons between the atoms, as in an electride, count as an atom's unless the density has a maximum there."], "values": {"mean_charges_e": {"La": 1.59, "Pd": -0.8, "Zn": 0.12, "Ge": -0.22}, "charges_of_unlike_sites_e": {"Pd1": -0.7, "Pd2": -0.86, "Ge1": -0.01, "Ge2": -0.01, "Ge3": -0.44}, "mean_basin_volumes_Å3": {"La": 21.8, "Pd": 20.4, "Zn": 15.4, "Ge": 18.7}}, "structure": {"cell": {"a": 4.338, "c": 10.365}, "sites": [["La", "2g", 0, 0.5, 0.2521], ["Pd", "1a", 0, 0, 0], ["Pd", "2g", 0, 0.5, 0.6247], ["Zn", "1b", 0.5, 0.5, 0], ["Ge", "1c", 0.5, 0.5, 0.5], ["Ge", "1d", 0, 0, 0.5], ["Ge", "2g", 0, 0.5, 0.8655]], "relaxed_in": "r²SCAN", "starting_structure": "a calculated one from the Alexandria database"}, "ground_state": {"method": "r²SCAN", "program": "our DFT code", "energy_above_hull_meV_per_atom": 3, "magnetic_order": "none"}, "run_times": {"this_property": ["Our DFT code, r²SCAN single point with Bader charges (10 atoms, 432 k-points): 45 s on 4 vCPUs (AMD EPYC)."]}}